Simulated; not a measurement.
{"formula": "C10H12MnN6O2Se2", "space_group": "P2_1/c", "property": "band gap", "method": {"name": "HSE06, without phonons or spin–orbit coupling", "program": "dft", "known_error": "In our tests on eight chalcogenides of divalent manganese, HSE06 missed the measured gap by 0.3 eV on average, and was about 1 eV too narrow in the one oxide."}, "notes": ["Excitations within a partly filled d shell can absorb light far below this gap.", "Coordinates of k are in the reciprocal axes of the conventional cell.", "The remaining notes are on the crystal's structure and ground state.", "r²SCAN+rVV10 can choose the wrong magnetic order, or give one to a crystal that really has none."], "caution": "The crystal's structure or ground state is in some doubt; see the notes after the results.", "values": {"band_gap_eV": 3.33, "gap_type": "direct", "valence_top_at": "zone-boundary point k = (0.5, 0.5, 0)", "conduction_bottom_at": "zone-boundary point k = (0.5, 0.5, 0)", "least_direct_gap_eV": 3.33}, "structure": {"cell": {"a": 9.109, "b": 9.346, "c": 10.525, "beta": 116.86}, "sites": [["Mn", "2a", 0, 0, 0], ["C", "4e", 0.0825, 0.1809, 0.4414], ["C", "4e", 0.2299, 0.2349, 0.6765], ["C", "4e", 0.253, 0.0088, 0.5869], ["C", "4e", 0.2945, 0.6482, 0.4414], ["C", "4e", 0.2989, 0.0995, 0.7027], ["O", "4e", 0.1406, 0.562, 0.7192], ["N", "4e", 0.1205, 0.2239, 0.0458], ["N", "4e", 0.1446, 0.0498, 0.456], ["N", "4e", 0.1872, 0.5912, 0.4542], ["H", "4e", -0.0058, 0.2142, 0.3353], ["H", "4e", 0.13, 0.5283, 0.8048], ["H", "4e", 0.2438, 0.6157, 0.7572], ["H", "4e", 0.2635, 0.1864, 0.2608], ["H", "4e", 0.3041, 0.598, 0.0978], ["H", "4e", 0.3868, 0.0671, 0.8087], ["Se", "4e", 0.4554, 0.7336, 0.4178]], "relaxed_in": "r²SCAN+rVV10", "starting_structure": "a measured one from the Crystallography Open Database"}, "ground_state": {"method": "r²SCAN+rVV10", "program": "dft", "energy_above_hull_meV_per_atom": 227, "band_gap_eV": 1.66, "magnetic_order": "antiferromagnetic", "kind_of_order_is_decided_in_this_method": false}, "notes_on_the_results": {"notes": ["The valence bands are as high at the zone-boundary point k = (0, 0.5, 0.5), to within 0.01 eV.", "The conduction bands are as low at the zone-boundary point k = (0.5, 0.5, −0.5), to within 0.01 eV.", "The remaining notes are on the crystal's structure and ground state.", "Its volume ends 5% smaller than in the measured structure from which it began. The calculation leaves out thermal and zero-point expansion.", "The magnetic order is undecided, since the lowest states are too close to rank with confidence. The spins lie 7.0 Å or more apart and hardly couple, so they would be paramagnetic at all but the lowest temperatures."]}, "run_times": {"this_property": ["HSE06 single point with band energies (66 atoms, 12 k-points, bands at 6 k-points, spin-polarised): 83 s on 32 vCPUs (Intel Xeon)."]}}